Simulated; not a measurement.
{"formula": "CsScV2S7", "space_group": "C2", "property": "effective masses", "method": {"name": "r²SCAN+rVV10 without spin–orbit coupling or phonons, as the bare bands' conductivity masses, averaged over each edge's carriers at 300 K", "program": "The DFT code and BoltzTraP2 26.3.1", "known_error": "In our tests against HSE06 with spin–orbit coupling, r²SCAN's mean masses were 8% off for the electrons of 12 semiconductors and 13% off for the holes of nine, which were mostly too light."}, "notes": ["A carrier's mass is the harmonic mean over directions.", "The distance to the next band is the least at one k-point, among the states within 0.1 eV of the edge.", "Coordinates of k are in the reciprocal axes of the conventional cell.", "The remaining notes are on the crystal's structure and ground state.", "The gap in r²SCAN+rVV10 is typically 20 to 30% too narrow, by our tests."], "structure": {"cell": {"a": 8.992, "b": 9.688, "c": 6.654, "beta": 99.18}, "sites": [["Cs", "2a", 0, 0, 0], ["Sc", "2b", 0, 0.6105, 0.5], ["V", "4c", 0.1885, 0.2497, 0.5829], ["S", "2b", 0, 0.0995, 0.5], ["S", "4c", 0.1246, 0.4241, 0.7452], ["S", "4c", 0.1563, 0.6383, 0.2081], ["S", "4c", 0.201, 0.7841, 0.6716]], "relaxed_in": "r²SCAN+rVV10", "starting_structure": "a calculated one from the Open Quantum Materials Database"}, "values": {"electron_mass_mₑ": 2.8, "electron_masses_by_direction_mₑ": {"along b": 1.8, "at 2° from a": 2.4, "at 2° from the normal to the ab plane": 14}, "electron_density_of_states_mass_mₑ": 3.2, "effective_density_of_conduction_states_at_300_K_per_cm3": 1.4e+20, "conduction_bottom_at": "zone-boundary point k = (1, 0, −0.5)", "distance_to_the_next_conduction_band_eV": 0.08, "hole_mass_mₑ": 2.0, "hole_masses_by_direction_mₑ": {"at 14° from c": 1.5, "along b": 2.0, "at 14° from the normal to the bc plane": 3.0}, "hole_density_of_states_mass_mₑ": 1.9, "effective_density_of_valence_states_at_300_K_per_cm3": 6.6e+19, "valence_top_at": "Γ", "distance_to_the_next_valence_band_eV": 0.06}, "ground_state": {"method": "r²SCAN+rVV10", "program": "dft", "energy_above_hull_meV_per_atom": 67, "magnetic_order": "none"}, "run_times": {"this_property": ["r²SCAN+rVV10 single point with band energies, 5 runs (11 atoms, 36 k-points): from 7 s (bands at 257 k-points) to 35 s (bands at 320 k-points) on 16 vCPUs, summing to 1.8 min.", "BoltzTraP2, band interpolation and Boltzmann transport (11 atoms, 6 bands, 570 irreducible k-points): 6 s on 4 vCPUs (Intel Xeon).", "Together these used 28 vCPU-minutes."]}}